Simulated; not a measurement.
{"formula": "VCo2Rh", "space_group": "P4/mmm", "property": "magnetic ground state among collinear orders", "method": {"name": "r²SCAN", "program": "dft", "known_error": "On metals of V to Ni other than oxides and halides in our tests, it told rightly whether a magnet has a net moment or is an antiferromagnet in 82 of 96, made strong magnets' net moments 14% too large on average, and gave moments to 13 of 22 that have no magnetic order. Its competing phases and elements may have used any of our builds. Put on one zero, their energies agreed within 0.13 meV per atom in nine of ten, but about one magnetic run in fifty ended in another state."}, "notes": ["The moments are spins alone, and a site's is that within a sphere whose radius is about 0.4 of its atom's shortest bond.", "Moments that are too large can reverse the polarisation's sign, as they do in iron.", "r²SCAN puts the magnetic metals Cr, Fe and Co too low in energy beside many of their compounds, so one that has been made can seem unstable, most of all where that element is among its competing phases.", "In our tests r²SCAN made most magnetic metals' net moments too large, a few by over half. A weak moment can be several times too large, and even a large one may not be real."], "caution": "Some of these results are doubtful; see the notes after them.", "structure": {"cell": {"a": 3.582, "c": 3.757}, "sites": [["V", "1a", 0, 0, 0], ["Co", "2e", 0, 0.5, 0.5], ["Rh", "1c", 0.5, 0.5, 0]], "relaxed_in": "r²SCAN", "starting_structure": "a calculated one from the Alexandria database"}, "values": {"magnetic_order": "ferrimagnetic", "kind_of_order_is_decided_in_this_method": true, "net_moment_μB_per_formula_unit": 1.82, "magnetisation_T": 0.44, "site_moments_μB": {"V": -1.22, "Co": 1.63, "Rh": 0.19}, "spin_polarisation_at_fermi_level_percent": -89, "list_of_orders": [{"order": "the ground state's order (spins opposed in none of the Co–Co pairs at 2.53 Å, all of the Co–V pairs at 2.60 Å, none of the Co–Co pairs at 3.58 Å and none at 3.76 Å)", "energy_meV_per_magnetic_atom": 0}, {"order": "spins opposed in none of the Co–Co pairs at 2.53 Å, none at 3.58 Å and all at 3.76 Å (no moment on V)", "energy_meV_per_magnetic_atom": 69}, {"order": "spins opposed in half of the Co–Co pairs at 2.53 Å, all at 3.58 Å and none at 3.76 Å (no moment on V)", "energy_meV_per_magnetic_atom": 82}, {"order": "spins opposed in all of the Co–Co pairs at 2.53 Å, none at 3.58 Å and all at 3.76 Å (no moment on V)", "energy_meV_per_magnetic_atom": 97}]}, "ground_state": {"method": "r²SCAN", "program": "dft", "energy_above_hull_meV_per_atom": 43}, "notes_on_the_results": {"notes": ["By their coarse meshes of k-points, the list's energies can be several meV off.", "The polarisation is averaged over about 0.1 eV, and is negative since it favours the minority spin.", "Spins are parallel out to 2.53 Å, and opposed in all of the Co–V pairs at 2.60 Å and in none of the Co–Co pairs at 3.58 Å.", "This is the lowest state found from ten collinear starts. The list's distances and energies, per V or Co atom, are from rougher runs with fewer k-points, on the structure relaxed from parallel spins. Some spins of a parallel start turned over by themselves, so there is no relaxed parallel state to compare with. The list leaves out further states, from +87 up."]}}